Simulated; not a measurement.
{"step": "the O vacancy + H₂ → 2 H on its cations", "site": "a vacancy of O", "place": "2.4 Å into the amorphous InGaZnO₄ from interface 1, amorphous InGaZnO₄ under amorphous HfO₂", "stack": "amorphous HfO₂ on amorphous InGaZnO₄", "series": ["the reactions of one O vacancy (at O227, a vacancy of O) in a stack of amorphous HfO₂ on amorphous InGaZnO₄, by the reagent", "the step the O vacancy + H₂ → 2 H on its cations, at the O vacancy of amorphous InGaZnO₄ in a stack of amorphous HfO₂ on amorphous InGaZnO₄, by its depth at interface 1, amorphous InGaZnO₄ under amorphous HfO₂", "the O vacancy + H₂ → 2 H on its cations, at the vacancy that O227 leaves in a stack of amorphous HfO₂ on amorphous InGa₃Zn₂O₈, and in stacks made from the same glass, by the channel's share of In among In and Ga"], "model": "The clean cell has 260 atoms and is 11.0 × 11.0 Å in the plane. It repeats 14 Å of amorphous InGaZnO₄ and 12 Å of amorphous HfO₂, with no vacuum. The periodic stack has 14 Å of amorphous InGaZnO₄ and 12 Å of amorphous HfO₂, with two abrupt interfaces and no hydrogen. Both glasses were melted and quenched together, with walls to keep their cations from mixing, on the learned potential NEP89, and then annealed on the learned potential PET-MAD, while a restraint kept the layers from polarising along the normal. This one was chosen from 8 that r²SCAN relaxed, by their energies, gaps, built-in fields and odd coordinations. r²SCAN aged it by keeping whichever of 280 local disturbances lowered it, and relaxed its atoms and its period at a fixed area. It is one model of many possible local structures.", "method": "Plane-wave PAW DFT in our DFT code, with waves that fade out about a cutoff of 510 eV and end at 561, the one k-point (¼, ¼, ¼) and 0.01 eV of Gaussian smearing. A model of springs sketched routes for this step, with its possible partners and the sides from which they meet. PET-MAD and another learned potential followed those, and proposed 4 routes. The meta-GGA r²SCAN took a single point at each one's top, and relaxed the ends of each, with all atoms free in a fixed lattice. It ran a climbing-image nudged elastic band of five inner images on 4 of them, and the one with about the lowest top is given, with a preference for the named bonds and for low ends. The screened hybrid HSE06 then relaxed that route's ends and band again. The values in the double range-separated hybrid HISS are single points on HSE06's structures. The values in r²SCAN+rVV10 and the GGA RPBE are single points on r²SCAN's structures. The periodic images of each stage's fitted dipole are removed by this study's own model of layered dielectrics. Every functional's start, top and end were solved with a search for lower electronic states. This is one step at one site of one model, and another mechanism can be lower. The energies have no vibrations, tunnelling or temperature.", "known_errors": "Against 10 measured activation energies of H₂'s reaction with dangling bonds and of the H's loss, with zero-point terms, HSE06 was 0.35 eV off on average (16% of their size). That missed our marks, but beat predicting no change between like cases. The others' mean misses were: HISS 0.36 eV (17%), r²SCAN 0.39 eV (18%). At the Si and Ge of a channel, its barriers counted from H₂ in the gas were on average 0.33 eV too low (21%), and its energies to free an H atom 0.48 eV too high (18%). Some of the measured barriers count from H₂ dissolved in the oxide, which could move that first error by 0.1 eV (6%) either way. Those are all in Si, SiGe, SiC or SiO₂, and no other material's, passivant's or step's energy was checked. In 162 cases drawn at random, a wider search from another seed found a top over 0.1 eV lower in r²SCAN for 11, by up to 1.05 eV (65% of its barrier). In 124 cases, VASP's r²SCAN barrier on the same structures differed by 0.01 eV on average (0.9%). A site alone was relaxed once from the clean stack's structure, with no search for lower forms. ", "notes": ["In HSE06 and r²SCAN the program warned that an end may lie above its minimum, which would make the barrier from it too low.", "In HSE06 the path passes a well of at least 0.21 eV, so it is more than one step, and only one of its tops was climbed.", "In HSE06 the path dips at least 0.21 eV under its start on that side of the top, so the barrier from that dip is higher.", "In HSE06 the path dips at least 0.08 eV under its end on that side of the top, so the barrier from that dip is higher.", "In r²SCAN the path passes a well of at least 0.97 eV, so it is more than one step, and only one of its tops was climbed.", "In r²SCAN the path dips at least 0.47 eV under its start on that side of the top, so the barrier from that dip is higher.", "In r²SCAN another route's end, with the products placed otherwise, lies 0.10 eV under this one's, so the barrier from there is that much higher.", "An H lies between its bonds at only one of HSE06's and r²SCAN's tops. So r²SCAN's zero-point terms may not suit the hybrids' barriers, and neither the hybrids' rates nor an isotope ratio is given.", "In HSE06, r²SCAN, r²SCAN+rVV10 and RPBE the start has two electrons in the stack's own bands, or on atoms further from the site. Its energy then may depend on this thin cell, so no barrier or reaction energy uses it.", "In HSE06 and HISS the top has an electron in the stack's own bands, or on atoms further from the site. Its energy then may depend on this thin cell, so no barrier or reaction energy uses it.", "In HISS the start has spin or a change of bonds elsewhere in the stack. Its energy then depends on this thin cell, so no barrier or reaction energy uses it."], "conventions": "The reaction energy is the end's less the start's. Each is this route's own local minimum, with the reactants or the products side by side, and their lowest form can lie well under it. Atoms keep their numbers in the clean stack, but for added ones and the site's own H, which follow those, and z runs across the layers. Each near atom is given in one periodic image, so a bond may cross the cell's edge. An IAO charge is an atom's charge in our DFT code's intrinsic atomic orbitals.", "bonds_in_HSE06": {"broken": ["Ga12–O249", "In29–In33", "Zn41–O251", "H261–H262"], "formed": ["Ga3–O249", "Ga12–H261", "In23–H262", "In26–O85", "Zn41–O191", "Zn51–O95", "Zn51–H262", "Zn57–H262"]}, "paths": {"HSE06": {"distance_along_it_angstrom": [0.0, 2.74, 5.05, 7.86, 10.08, 12.79, 15.82], "uncorrected_energy_eV": [0.0, -0.21, 0.54, -0.49, -0.49, -0.5, -0.42], "lengths_angstrom": {"Ga3–O249": [3.02, 2.1, 2.17, 2.18, 2.16, 2.31, 2.16], "Ga12–O249": [1.94, 3.56, 3.85, 3.97, 3.93, 3.68, 3.57], "Ga12–H261": [3.26, 2.44, 1.9, 2.48, 2.42, 1.54, 1.58], "In21–H261": [2.81, 3.48, 3.08, 3.06, 2.64, 2.12, 2.47], "In23–H262": [3.25, 3.97, 4.71, 4.59, 3.8, 3.78, 2.01], "In26–O85": [3.3, 3.38, 3.29, 3.38, 3.75, 3.5, 2.41], "In26–H261": [2.37, 2.13, 1.85, 1.74, 2.12, 2.91, 2.28], "In29–In33": [2.77, 2.76, 3.17, 3.39, 3.37, 3.42, 3.33], "Zn41–O191": [2.6, 2.42, 2.23, 2.27, 2.87, 2.56, 2.21], "Zn41–O251": [2.21, 2.25, 2.28, 2.62, 2.7, 2.51, 2.65], "Zn51–O95": [2.97, 2.81, 2.27, 2.76, 2.25, 2.32, 2.16], "Zn51–H262": [3.18, 3.29, 3.81, 3.34, 2.48, 2.2, 1.81], "Zn57–H262": [2.93, 2.25, 2.22, 2.41, 3.47, 2.87, 1.83], "H261–H262": [0.76, 0.78, 1.49, 1.41, 0.77, 2.09, 2.31]}}}, "rates": {"about": "Estimates as (kT/h) exp(−barrier/kT), with any zero-point term above, and with no entropy or tunnelling. They are for atoms that already lie as at that end, so the supply of a reactant isn't in them. A barrier under 0.15 eV has none, nor has a path with no top between its ends, or an end that is held or that lies over a dip. The isotope ratio is from the harmonic partition functions of the modes above. An error of 0.1 eV is a factor of 18 at 125 °C, and of 6 at 400 °C.", "reverse at 125 °C": {"spread_in_decades": 3.1}, "reverse at 400 °C": {"spread_in_decades": 1.8}}, "electrons_in_HSE06": {"gap of amorphous InGaZnO₄, eV": 2.62, "start": {"iao_charges": {"H261": 0.0, "H262": 0.05, "Ga12": 1.08, "In26": 1.16, "Zn57": 1.51, "In21": 1.17}}, "top": {"iao_charges": {"H261": -0.2, "H262": 0.34, "Ga12": 0.76, "In26": 0.98, "Zn57": 1.52, "In21": 1.12}, "hirshfeld_spins": {"Ga12": -0.24, "In33": 0.13, "In26": -0.08, "In29": 0.06}}, "end": {"iao_charges": {"H261": -0.18, "H262": -0.46, "Ga12": 0.9, "In26": 1.14, "Zn57": 1.51, "In21": 1.18}, "localised orbitals over the valence edge of amorphous InGaZnO₄": [{"eV": 0.53, "spin": "both", "filling": 1.0, "largest_shares": {"H262": 0.3, "O196": 0.11, "O113": 0.1, "O257": 0.07}}]}}, "ends_in_HSE06": {"start": [{"atom": "H261", "bonds_angstrom": {"H262": 0.756}}, {"atom": "H262", "bonds_angstrom": {"H261": 0.756}}, {"atom": "Ga12", "bonds_angstrom": {"O112": 1.833, "O196": 1.851, "O212": 1.851, "O249": 1.943}, "bond_angles_degrees": [87.7, 88.6, 100.0, 109.7, 130.3, 143.8]}, {"atom": "In26", "bonds_angstrom": {"O211": 2.089, "O251": 2.095, "O95": 2.127, "O191": 2.168, "O105": 2.282}}, {"atom": "Zn57", "bonds_angstrom": {"O85": 1.851, "O117": 1.969, "O113": 1.979, "O257": 2.173}, "bond_angles_degrees": [87.3, 90.0, 99.2, 107.2, 119.1, 141.6]}, {"atom": "In21", "bonds_angstrom": {"O85": 2.055, "O197": 2.061, "O213": 2.083, "O237": 2.103}, "bond_angles_degrees": [97.6, 101.9, 104.4, 105.8, 111.7, 134.4]}], "end": [{"atom": "H261", "bonds_angstrom": {"Ga12": 1.578}}, {"atom": "H262", "bonds_angstrom": {"Zn51": 1.812, "Zn57": 1.826, "In23": 2.012}, "bond_angles_degrees": [106.7, 107.0, 110.5]}, {"atom": "Ga12", "bonds_angstrom": {"H261": 1.578, "O196": 1.814, "O212": 1.845, "O112": 1.869}, "bond_angles_degrees": [93.4, 102.8, 114.5, 115.1, 115.6, 116.1]}, {"atom": "In26", "bonds_angstrom": {"O211": 2.159, "O95": 2.179, "O251": 2.235, "O105": 2.237, "O191": 2.252, "O85": 2.414}}, {"atom": "Zn57", "bonds_angstrom": {"H262": 1.826, "O85": 1.938, "O117": 2.012, "O113": 2.054, "O257": 2.122}}, {"atom": "In21", "bonds_angstrom": {"O213": 2.076, "O85": 2.093, "O237": 2.1, "O197": 2.102}, "bond_angles_degrees": [96.8, 102.9, 105.6, 110.2, 120.4, 122.1]}]}, "near_atoms_in_HSE06_angstrom": {"start": {"H262": [0.87, -1.45, -1.37], "O85": [0.01, 0.24, 0.93], "H261": [0.7, -0.88, -0.91], "Zn57": [0.53, -1.42, 1.55], "O251": [-1.14, 1.49, -1.2], "Zn41": [-1.7, 1.13, 0.9], "In21": [1.57, 1.46, 0.39], "In26": [-1.34, -0.43, -2.01], "O191": [-3.0, -0.53, -0.62], "O257": [-1.14, -2.6, 0.82], "Ga12": [3.52, -1.92, -2.17], "O197": [1.86, 1.47, -1.65], "O237": [3.13, 0.27, 1.14], "O213": [0.82, 3.35, 0.87], "In29": [0.14, 2.28, -2.87], "O196": [2.12, -3.13, -2.05], "O113": [2.1, -2.62, 1.63], "O211": [-0.43, 0.44, -3.67], "Zn51": [-0.72, -4.01, -0.34], "O95": [-1.19, -2.4, -2.8], "O117": [0.01, -1.98, 3.36], "O212": [3.75, -2.07, -0.34], "O112": [3.0, -0.49, -3.19], "Ga20": [3.49, 1.11, -2.31], "O105": [-3.22, -0.83, -3.23], "Hf174": [-1.68, -2.94, 3.08], "In33": [0.72, 4.36, -1.13], "O82": [3.81, 2.74, 0.26], "In23": [2.45, -3.97, -0.04], "In34": [0.54, -3.57, -3.43], "O114": [0.65, -5.08, 0.56], "Zn47": [-1.97, -0.08, -4.67], "Zn60": [2.97, 3.73, 1.64], "Ga3": [-2.92, -2.74, -3.44], "O209": [-0.25, -4.82, -1.95], "Ga2": [5.47, -2.88, -0.53], "O249": [5.45, -1.77, -2.33], "O235": [3.76, -2.42, -4.89]}, "top, those over 0.1 Å from the start": {"H262": [0.0, 0.0, 0.0], "H261": [0.48, -0.8, -1.16], "O251": [-1.07, 1.57, -1.27], "Zn41": [-1.87, 1.09, 0.81], "In21": [1.75, 1.58, 0.31], "In26": [-1.14, -0.56, -2.02], "O191": [-2.81, -0.44, -0.51], "Ga12": [2.29, -1.31, -1.47], "O197": [1.85, 1.84, -1.77], "O213": [0.64, 3.33, 0.71], "In29": [0.12, 2.12, -3.04], "O196": [1.5, -3.01, -1.63], "O211": [-0.27, 0.27, -3.78], "Zn51": [-0.47, -3.72, -0.68], "O95": [-1.34, -2.67, -2.49], "O212": [3.67, -2.01, -0.41], "O112": [2.91, -0.54, -3.1], "O105": [-2.94, -0.7, -3.19], "In33": [0.82, 4.46, -1.02], "In23": [2.56, -3.96, 0.02], "In34": [0.42, -3.64, -3.45], "Zn47": [-1.9, -0.11, -4.72], "Zn60": [3.2, 3.69, 1.72], "Ga3": [-3.2, -2.64, -3.18], "O209": [-0.21, -5.1, -2.07], "Ga2": [5.41, -2.75, -0.74], "O249": [6.02, -1.77, -2.27], "O235": [3.7, -2.4, -5.03]}, "end, those over 0.1 Å from the start": {"H262": [0.78, -2.73, -0.31], "O85": [-0.19, -0.09, 0.5], "H261": [1.22, -0.72, -1.36], "Zn57": [0.41, -1.79, 1.21], "O251": [-0.85, 1.66, -1.35], "Zn41": [-1.83, 0.89, 0.98], "In21": [1.37, 1.24, 0.12], "In26": [-1.03, -0.54, -1.72], "O191": [-2.87, -0.45, -0.43], "O257": [-1.4, -2.85, 0.9], "Ga12": [2.47, -1.56, -1.82], "O197": [1.94, 1.69, -1.85], "O237": [3.03, 0.28, 0.99], "O213": [0.81, 3.17, 0.66], "In29": [0.21, 2.01, -3.16], "O196": [2.15, -3.3, -2.22], "O113": [2.19, -2.69, 1.7], "O211": [-0.18, 0.08, -3.61], "Zn51": [-0.63, -3.83, -0.61], "O95": [-1.18, -2.63, -2.31], "O117": [0.01, -2.02, 3.17], "O212": [3.65, -1.98, -0.46], "O112": [3.17, -0.54, -3.22], "Ga20": [3.61, 1.12, -2.38], "O105": [-2.83, -0.72, -3.03], "In33": [0.88, 4.42, -0.96], "O82": [3.89, 2.78, 0.2], "In34": [0.51, -3.68, -3.44], "O114": [0.5, -5.18, 0.61], "Zn47": [-1.81, -0.21, -4.59], "Zn60": [2.88, 3.63, 1.56], "Ga3": [-3.17, -2.6, -3.08], "O209": [-0.12, -5.15, -2.03], "Ga2": [5.33, -2.79, -0.77], "O249": [6.01, -1.75, -2.28], "O235": [3.79, -2.41, -5.13]}}, "run_times": ["r²SCAN relaxation in our DFT code (260 atoms): 120 s on 16 vCPUs (AMD EPYC).", "r²SCAN single point with a search for lower states in our DFT code, 5 runs (259 to 261 atoms): 162 to 517 s each on 32 vCPUs (AMD EPYC, Intel Xeon).", "sketches of the reaction's routes from a model of springs: 5 s on 2 vCPUs (AMD EPYC).", "searches for saddles and their ends with a learned potential, and not DFT (261 atoms): 119 s on one shared H100.", "search of the reaction's routes with the learned potential PET-MAD (261 atoms): 1,598 s on 16 vCPUs (AMD EPYC).", "r²SCAN single point in our DFT code, 4 runs (261 atoms): 63 to 104 s each on 16 vCPUs (AMD EPYC).", "r²SCAN relaxation of a reaction's end in our DFT code, 10 runs (259 to 261 atoms): 218 to 491 s each on 16 vCPUs (AMD EPYC).", "r²SCAN elastic band in our DFT code, 4 runs (261 atoms): 1,586 to 4,627 s each on 32 vCPUs (AMD EPYC, Intel Xeon).", "HSE06 relaxation in our DFT code (260 atoms): 395 s on 32 vCPUs (AMD EPYC).", "HSE06 single point with a search for lower states in our DFT code (260 atoms): 70 s on one H100.", "HSE06 relaxation of a reaction's end in our DFT code, 3 runs (259 to 261 atoms): 25 to 34 s each on one H200.", "HSE06 elastic band in our DFT code (261 atoms): 403 s on one H200.", "HSE06 single point with a search for lower states in our DFT code, 4 runs (259 to 261 atoms): 65 to 86 s each on one H200.", "HISS single point with a search for lower states in our DFT code, 5 runs (259 to 261 atoms): 86 to 130 s each on one H200.", "RPBE single point with a search for lower states in our DFT code, 5 runs (259 to 261 atoms): 96 to 150 s each on 32 vCPUs (AMD EPYC).", "r²SCAN+rVV10 single point with a search for lower states in our DFT code, 5 runs (259 to 261 atoms): 98 to 1,123 s each on 32 vCPUs (AMD EPYC, Intel Xeon).", "r²SCAN displacements of hydrogen in our DFT code, 3 runs (261 atoms): 694 to 798 s each on 16 vCPUs (AMD EPYC)."]}